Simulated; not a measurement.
{"formula": "RbUOBr4", "space_group": "C2/m", "property": "Bader charges", "method": {"name": "r²SCAN+rVV10, with Bader's analysis of the density", "program": "our DFT code", "known_error": "In our tests on over 100 crystals, our DFT code's and VASP's mean charges of an element differed by 0.01 e in the median, and by about 0.3 e at most, in perchlorates, where our DFT code's match a calculation with all the electrons."}, "notes": ["A Bader charge is not an oxidation state: in a salt it's usually smaller, and in an alloy it also counts how the atoms share the space.", "Our own script averages the atoms' charges, and gives any maximum of the density on a bond between two like atoms of a non-metal or metalloid to those atoms.", "The values leave out spin–orbit coupling.", "The remaining notes are on the crystal's structure and ground state.", "A partly filled 5f shell has several states in r²SCAN, and a calculation can end in one that is up to 0.1 eV per atom above the lowest, with another gap and another ranking of the magnetic orders.", "The ground state's moments on uranium are the spins alone, without the orbital moments that spin–orbit coupling brings. The real moments on uranium, and their order, may be quite different, or they may vanish.", "r²SCAN puts the filled 5f levels of uranium too high and the empty ones too low, so the real gap may be much wider than r²SCAN's, as it was by 1.5 to 2 eV in our tests of three dioxides.", "With spin–orbit coupling a gap in r²SCAN+rVV10 is usually too narrow, so it needn't be nearer the real one than the gap without.", "r²SCAN+rVV10 can choose the wrong magnetic order, or give one to a crystal that really has none."], "structure": {"cell": {"a": 13.442, "b": 4.124, "c": 8.132, "beta": 108.06}, "sites": [["Rb", "2a", 0, 0, 0], ["U", "2d", 0, 0.5, 0.5], ["O", "2c", 0, 0, 0.5], ["Br", "4i", 0.3499, 0, 0.1824], ["Br", "4i", 0.3541, 0, 0.6699]], "relaxed_in": "r²SCAN+rVV10", "starting_structure": "a guess, made by putting other elements into another crystal's structure, and relaxing or resizing it with learned potentials"}, "values": {"mean_charges_e": {"Rb": 0.85, "U": 2.53, "O": -1.09, "Br": -0.57}, "mean_basin_volumes_Å3": {"Rb": 27.5, "U": 17.6, "O": 16.1, "Br": 38.3}}, "ground_state": {"method": "r²SCAN+rVV10", "program": "our DFT code", "energy_above_hull_meV_per_atom": 0, "magnetic_order": "antiferromagnetic"}, "run_times": {"this_property": ["Our DFT code, r²SCAN+rVV10 single point with Bader charges (14 atoms, 120 k-points, spin-polarised): 83 s on 16 vCPUs (Intel Xeon)."]}}